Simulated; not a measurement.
{"formula": "LaPdPt4", "space_group": "F-43m", "property": "plasma frequency and Fermi velocity", "method": {"name": "r²SCAN", "program": "The DFT code and BoltzTraP2 26.3.1", "known_error": "In our tests on 28 metals, its plasma frequencies missed the measured ones by 13% in the median and were mostly too high, most of all in the magnets Fe and FeSn, at 1.7 and 2.6 times the measured."}, "notes": ["BoltzTraP2 interpolated the bands from 72 irreducible k-points. The sums over the Fermi surface are at 300 K, without spin–orbit coupling. The plasma frequency is Drude's, unscreened. All electrons are taken to have one mean free path λ, which isn't calculated. Correlations that make electrons heavier are left out."], "values": {"plasma_frequency_eV": 3.9, "rms_fermi_velocity_1e5_m_per_s": 5.28, "resistivity_times_mean_free_path_1e-16_ohm_m2": 18.2}, "structure": {"cell": {"a": 7.591}, "sites": [["La", "4a", 0, 0, 0], ["Pd", "4c", 0.25, 0.25, 0.25], ["Pt", "16e", 0.6245, 0.6245, 0.6245]], "relaxed_in": "r²SCAN", "starting_structure": "a calculated one from the Alexandria database"}, "ground_state": {"method": "r²SCAN", "program": "dft", "energy_above_hull_meV_per_atom": 61, "magnetic_order": "none"}, "notes_on_the_results": {"notes": ["On their own k-mesh, these sums have 0.38 states per eV and atom at the Fermi level.", "The remaining notes are on the crystal's structure and ground state.", "The crystal lies 61 meV per atom above another structure of this formula, one built by analogy with a form of CePdPt₄, in space group P-6m2."]}, "run_times": {"this_property": ["r²SCAN single point with band energies, 3 runs (6 atoms, 432 k-points): from 12 s (bands at 35 k-points) to 65 s (bands at 320 k-points) on 4 vCPUs (Intel Xeon), summing to 92 s.", "BoltzTraP2, band interpolation and Boltzmann transport, 2 runs (6 atoms, 5 bands): 5 s (35 irreducible k-points) and 6 s (72 irreducible k-points) on 4 vCPUs (AMD EPYC).", "Together these used 6.9 vCPU-minutes."]}}